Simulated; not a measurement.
{"formula": "HgFe2Cl6", "space_group": "P2_1/c", "property": "relaxed structure and formation energy", "method": {"name": "r²SCAN+U+rVV10 (U = 2.5 eV on Fe)", "program": "dft", "known_error": "On oxides and halides with a U in our tests, it missed measured formation enthalpies by 0.03 eV per atom and volumes by 2% on average. Its competing phases and elements may have used any of our builds. Put on one zero, their energies agreed within 0.13 meV per atom in nine of ten, but about one magnetic run in fifty ended in another state."}, "notes": ["A learned potential took the relaxation's first steps, and DFT finished it. No distortion of lower symmetry was looked for, except any that an order of spins or orbitals brings, so the crystal may be unstable against one.", "The values with spin–orbit coupling rest on a further run, with no atom moved and the spins started along c. All the others leave it out.", "The hull is built from a list of measured and predicted phases of these elements, in the same method. Most of those were relaxed by a learned potential and then loosely by DFT, which in a few left the potential's cell as it was.", "The energies of the metals with a U, and of O₂, F₂ and Cl₂, each have a shift that is fitted to measured formation enthalpies.", "A label such as Fe1 counts that element's sites, in the structure's order.", "The formation energy is relative to solid Hg, Fe's fitted energy and Cl₂'s fitted energy.", "Our list of phases has no other structure of this formula, so none was compared.", "In our tests on five chlorides and bromides, the gap in r²SCAN with a U was up to 1.5 eV too narrow.", "r²SCAN+U+rVV10 can choose the wrong magnetic order, or give one to a crystal that really has none.", "With a U, an order of the d orbitals can distort a crystal far more than it really does."], "caution": "Some of these results are doubtful; see the notes after them.", "values": {"formation_energy_eV_per_atom": -0.945, "energy_above_hull_meV_per_atom": 123, "band_gap_eV": 1.56, "gap_is_direct": false, "least_direct_gap_eV": 2.01, "density_g_per_cm3": 3.61, "volume_Å3_per_atom": 26.81, "magnetic_order": "ferrimagnetic", "kind_of_order_is_decided_in_this_method": true, "net_moment_μB_per_formula_unit": 1.0, "formation_energy_with_spin_orbit_eV_per_atom": -0.942, "band_gap_with_spin_orbit_eV": 1.52, "dimensions_of_bonding": 3, "is_polar": false, "nearest_neighbours_Å": {"Fe–Cl": 2.2, "Hg–Cl": 2.43}, "neighbours": {"Hg": "2 Cl at 2.43 and 2.99 Å and 1 Hg at 2.54 Å [1 more Cl at 3.36 Å]", "Fe1": "5 Cl at 2.20 to 2.47 Å [FeCl₅ trigonal bipyramid]", "Fe2": "5 Cl at 2.34 to 2.51 Å", "Cl1": "1 Fe at 2.20 Å and 1 Hg at 2.99 Å (Fe–Cl–Hg 113°)", "Cl2, Cl3, Cl4 and Cl5": "2 Fe at 2.26 to 2.51 Å (95 to 117° apart)", "Cl6": "1 Fe at 2.41 Å and 1 Hg at 2.43 Å (Fe–Cl–Hg 95°)"}, "shortest_distances_of_other_pairs_Å": {"Fe–Fe": 3.56, "Hg–Fe": 3.57}, "lowest_mixture_of_other_formulas": [{"formula": "FeCl2", "space_group": "C2/m", "share_of_atoms": 0.667, "formation_energy_eV_per_atom": -1.217, "structure_is_from": "the Materials Project"}, {"formula": "HgCl2", "space_group": "Pnma", "share_of_atoms": 0.333, "formation_energy_eV_per_atom": -0.77, "structure_is_from": "the Materials Project"}], "energy_above_that_mixture_meV_per_atom": 123}, "structure": {"cell": {"a": 6.063, "b": 9.671, "c": 16.785, "beta": 101.3}, "sites": [["Hg", "4e", 0.1569, 0.0851, 0.4952], ["Fe", "4e", 0.2191, 0.0693, 0.1649], ["Fe", "4e", 0.2931, 0.2069, 0.8362], ["Cl", "4e", 0.0139, 0.6555, 0.4405], ["Cl", "4e", 0.0853, 0.6647, 0.6466], ["Cl", "4e", 0.1657, 0.0509, 0.2965], ["Cl", "4e", 0.3523, 0.1934, 0.7027], ["Cl", "4e", 0.4442, 0.523, 0.3678], ["Cl", "4e", 0.4829, 0.2084, 0.4666]], "relaxed_in": "r²SCAN+U+rVV10 (U = 2.5 eV on Fe)", "before_relaxation": {"source": "a calculated one from the Alexandria database", "space_group": "C2/c", "cell": {"a": 16.74, "b": 12.198, "c": 5.99, "beta": 107.64}, "sites": [["Hg", "4e", 0, 0.0017, 0.25], ["Fe", "8f", 0.1673, 0.4032, 0.2589], ["Cl", "8f", 0.0903, 0.2715, 0.0698], ["Cl", "8f", 0.127, 0.4254, 0.5949], ["Cl", "8f", 0.199, 0.1164, 0.6624]]}}, "notes_on_the_results": {"notes": ["The crystal's relaxation began in space group C2/c with 18 atoms in the primitive cell, and didn't keep that symmetry.", "Through its 5 Cl, each Fe shares an edge with 1 Fe, and corners with 2 Fe (Fe–Cl–Fe 117°). That count leaves out Hg.", "Occupations of the d shells' natural orbitals, out of 1 for each spin, with U = 2.5 eV on Fe: Fe1, majority 1.00 × 5 and minority 0.32, 0.24, 0.21, 0.10, 0.08; Fe2, majority 1.00 × 3, 0.99 × 2 and minority 0.99, 0.14, 0.07, 0.06, 0.03.", "The electrons with a U may settle in several states, and this is the lowest that a search found in this cell. The orbitals with a U have less symmetry than the starting structure, and the atoms were free to follow.", "The band gap runs from the top of the valence bands at Γ in the majority spin to the bottom of the conduction bands at the zone-boundary point k = (0.5, 0, 0) in the other. The least direct gap within one spin lies at the zone-boundary point k = (0.5, 0, 0). Here k is in the reciprocal axes of the conventional cell."]}, "run_times": {"relaxation_and_ground_state": ["The learned potential PET-OMat, first guess at the structure, which DFT may not use (18 atoms): 8 s on 4 vCPUs (AMD EPYC).", "r²SCAN+U+rVV10 single point, 15 runs (spin-polarised): from 11 s (18 atoms, 18 k-points) to 2.2 min (36 atoms, 40 k-points) on 16 vCPUs, summing to 9.1 min.", "r²SCAN+U+rVV10 single point (18 atoms, 40 k-points, light settings): 31 s on 4 vCPUs (Intel Xeon).", "r²SCAN+U+rVV10 search for the lowest filling of the orbitals (18 atoms, 9 k-points, spin-polarised, light settings): 5.2 min on 4 vCPUs (Intel Xeon).", "r²SCAN+U+rVV10 search for the lowest filling of the orbitals (36 atoms, 4 k-points, spin-polarised, light settings): 8.2 min on 16 vCPUs (Intel Xeon).", "r²SCAN+U+rVV10 single point, 12 runs (spin-polarised): from 62 s to 13 min (both of those: 36 atoms, 20 k-points, light settings) on 16 vCPUs, summing to 47 min.", "r²SCAN+U+rVV10 relaxation, 5 runs (spin-polarised): from 90 s (18 atoms, 80 k-points, 6 steps) to 33 min (36 atoms, 108 k-points, 28 steps) on 16 vCPUs (Intel Xeon), summing to 41 min.", "r²SCAN+U+rVV10 relaxation, 2 runs (36 atoms, spin-polarised): 45 min (108 k-points, 2 steps) and 48 min (40 k-points, 15 steps) on 16 vCPUs (Intel Xeon).", "r²SCAN+U+rVV10 relaxation (36 atoms, 40 k-points, spin-polarised, 13 steps): 95 min on 32 vCPUs (Intel Xeon).", "r²SCAN+U+rVV10 relaxation, with its SCF unconverged (36 atoms, 40 k-points, spin-polarised): 14 min on 16 vCPUs (Intel Xeon).", "r²SCAN+U+rVV10 single point with band energies, 3 runs (36 atoms, spin-polarised): from 41 s (6 k-points, bands at 15 k-points) to 2.6 min (40 k-points, bands at 46 k-points) on 16 vCPUs (Intel Xeon), summing to 5.4 min.", "r²SCAN+U+rVV10+SOC single point with band energies (36 atoms, 6 k-points, bands at 15 k-points): 2.5 min on 16 vCPUs (Intel Xeon).", "Together these used 110 vCPU-hours."]}}